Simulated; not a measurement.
{"formula": "Lu5Ir4Si10", "space_group": "P4/mbm", "property": "Mössbauer parameters", "of": {"nucleus": "193Ir"}, "method": {"name": "r²SCAN", "program": "dft", "known_error": "These runs use's own PAW data, which differ from the ground state's."}, "notes": ["Spin–orbit coupling is left out, which can move the gradients at and beside Lu and Ir. In our tests it moved some heavy elements' by next to nothing, and Bi's in Bi₂Se₃ by over half."], "structure": {"cell": {"a": 12.487, "c": 4.179}, "sites": [["Lu", "2a", 0, 0, 0], ["Lu", "4h", 0.1153, 0.6153, 0.5], ["Lu", "4h", 0.3258, 0.8258, 0.5], ["Ir", "8i", 0.0193, 0.2451, 0], ["Si", "4g", 0.4338, 0.9338, 0], ["Si", "8i", 0.165, 0.799, 0], ["Si", "8j", 0.0044, 0.1546, 0.5]], "relaxed_in": "r²SCAN", "starting_structure": "a calculated one from the Materials Project"}, "values": {"sites": {"Ir": {"isomer_shift_mm_per_s": 0.6, "quadrupole_splitting_mm_per_s": -1.39, "Vzz_1e21_V_per_m2": -8.75, "asymmetry": 0.44, "Vzz_axis": "at right angles to c"}}}, "ground_state": {"method": "r²SCAN", "program": "dft", "energy_above_hull_meV_per_atom": 0, "magnetic_order": "none"}, "notes_on_the_results": {"notes": ["The parameters are for atoms at rest. Velocities are for the γ ray of 73 keV. The splitting has the sign of eQVzz, for the ground level's tabulated quadrupole moment Q of +751 mb (Stone, IAEA, INDC(NDS)-0833, 2021).", "By Löwdin's projections in the DFT code, Ir's d orbitals hold 8.08 electrons, and dxy + dx²−y² − (dxz + dyz)/2 − dz² is −0.02, with z along the axis of Vzz. These counts move charge from anions to cations, so they compare only between sites with like neighbours, and to about 0.03 electron. A positive imbalance makes Vzz more positive, but uneven p orbitals, which aren't counted, often outweigh it.", "The isomer shift is against Ir metal, from the density at the nucleus by a straight line that is fitted to the measured shifts of 7 sites. So few sites make the known error itself unsure, and five of them are complex ions, which we calculated in salts of our own choice."]}, "run_times": {"this_property": ["r²SCAN single point with electric field gradients (38 atoms, 144 k-points): 3.5 min on 4 vCPUs (Intel Xeon).", "r²SCAN single point with electric field gradients on a coarser k-mesh as a check (38 atoms, 80 k-points): 48 s on 4 vCPUs (Intel Xeon).", "r²SCAN single point (38 atoms, 144 k-points): 88 s on 16 vCPUs (Intel Xeon).", "Together these used 40 vCPU-minutes."]}}